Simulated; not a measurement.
{"formula": "Zr2Pd2In", "space_group": "P4/mbm", "property": "optical response and colour of a metal", "method": {"name": "r²SCAN", "program": "dft", "known_error": "In our tests on 21 metals, its reflectance near 633 nm missed the measured one by 4 percentage points in the median, but by 19 to 28 in copper, TiN and AuAl₂, and in an earlier test by 38 in VN."}, "notes": ["The spectrum is that of independent particles, without local fields or spin–orbit coupling. The free electrons' damping isn't calculated, but taken as 0.1 eV. The transitions between bands are smeared by 0.1 eV, and their lifetimes, which would smooth peaks and dips, are left out.", "A reflectance is a flat surface's at normal incidence, and the colour is that of its mirror reflection in daylight. They and ε are means over polarisations. The film is free-standing and has that mean ε, and the sunlight is AM1.5G. The sphere is far smaller than the wavelength, and a value for a range is a mean over photon energy.", "The lowest plasmon is taken as the first energy at which ε₁ rises through zero with an ε₂ under 2, or under 5 if that zero is sharp. The strongest peak of energy loss can lie far higher. Over 8 eV ε₁ often grazes zero, so the plasmon can be many eV wide, and another zero could have counted. Its energy hasn't been tested against measurement."], "values": {"unscreened_plasma_energy_of_free_electrons_eV": 3.65, "least_unscreened_plasma_energy_over_polarisations_eV": 2.53, "polarisation_of_plasmon_and_onset": "along c", "lowest_plasmon_eV": 13.47, "interband_onset_eV": null, "reflectance_percent": {"450 nm": 53, "550 nm": 54, "633 nm": 54, "650 nm": 55}, "permittivity_at_633_nm": {"ε1": 5.6, "ε2": 22}, "interband_ε2": {"0.5 eV": 48, "0.75 eV": 32, "1 eV": 31, "1.25 eV": 40, "1.5 eV": 24, "2 eV": 22, "3 eV": 15, "5 eV": 11}, "colour_CIELAB": {"L*": 78, "a*": -2, "b*": 1, "C*": 2}, "sunlight_absorbed_by_an_opaque_piece_percent": 43, "daylight_through_a_10_nm_film_percent": 19, "width_of_hyperbolic_range_eV": 0.0, "absorption_of_a_small_sphere_in_water_um2_per_um3": {"400 to 700 nm": 14, "700 to 1350 nm": 4.6}, "mean_interband_ε2_from_800_to_2500_nm": 34}, "structure": {"cell": {"a": 7.523, "c": 3.414}, "sites": [["Zr", "4g", 0.1701, 0.6701, 0], ["Pd", "4h", 0.3714, 0.8714, 0.5], ["In", "2b", 0, 0, 0.5]], "relaxed_in": "r²SCAN", "starting_structure": "a calculated one from the Open Quantum Materials Database"}, "ground_state": {"method": "r²SCAN", "program": "dft", "energy_above_hull_meV_per_atom": 9, "magnetic_order": "none"}, "notes_on_the_results": {"notes": ["The free electrons' plasma energy is 3.65 eV (2.5 across c and 5.2 along c). The plasmon is given for light polarised along c, where the crystal conducts best. That polarisation's ε₁ first rises through zero at 1.09 eV, but with an ε₂ of 34 that is too damped to count as a plasmon. The lowest zero that is sharp, or has little loss, is the plasmon at 13.47 eV.", "Up to 8 eV, the mean ε₂ of the transitions between bands has a local peak of 39 at 1.2 eV. For light polarised along c, the ε₂ of the transitions between bands is already over 1 at 0.3 eV, the lowest energy that is looked at, so no onset is given. A clear window, in which it stays under 1 just above the plasmon, is looked for only where the plasmon lies under 5 eV.", "At 633 nm, by axis, ε is 10 + 27i across c and −3.8 + 11i along c.", "The absorption of a small sphere of it in water has no strong, clear peak between 0.5 and 5 eV, but rises to 44 μm² per μm³ by 5 eV. The sphere's plasmon needs ε₁ near −3.5 and a small ε₂.", "From 1.14 eV to 2.04 eV, ε₁ is negative for one polarisation and positive for another, and that is the widest of several such stretches. But to count as hyperbolic it has to be larger in size than ε₂ in both, and no such range is 0.05 eV wide. Within that stretch it comes nearest at 1.88 eV, where ε is 10 + 24i across c and −7.4 + 14i along c.", "The remaining notes are on the crystal's structure and ground state.", "The crystal lies 9 meV per atom above another structure of this formula, one from the Materials Project in space group P4_2/mnm."]}, "run_times": {"this_property": ["r²SCAN single point with independent-particle optics (10 atoms, 288 k-points, 144-point k-mesh for the optics, 173 bands, k·p interpolation between the k-points): 1.9 min on 4 vCPUs (AMD EPYC)."]}}